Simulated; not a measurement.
{"formula": "MnOF2", "space_group": "P2_1/c", "property": "surface energy and band edges", "of": {"face": "(1 1 -1)", "termination": "F, with F at 0.47 Å and MnF at 0.70 Å beneath it as cut"}, "method": {"name": "r²SCAN on a slab, with HSE06 for the band edges that are marked so", "program": "dft", "known_error": "Magnets with a gap are untested, and on ten faces of other crystals ionisation energies were on average 0.8 eV too low in r²SCAN and 0.4 eV off in HSE06, and up to 1.7 and 1.1 too low."}, "notes": ["The slab was started in the crystal's magnetic order, and no other was tried at the face.", "The moments are sizes, for each element's outermost atoms, however deep those lie. Each is within a sphere whose radius is about 0.4 of its atom's shortest bond, so a change in that bond at the face changes the value by that alone.", "The cut breaks 10.2 Mn–F (1.99 to 2.13 Å) bonds per nm², for the two new faces together.", "The slab's atoms weren't shaken in DFT, so any distortion that orders the orbitals at the face may have been missed. In our tests with a U on six faces whose ions have a choice of orbitals, shaking lowered two surface energies, by 12 and 23%.", "The slab is bare and stoichiometric. A learned potential (PET-OMat) chose its cut and starting positions, from which r²SCAN relaxed it, with its middle held. A reconstruction may have been missed.", "The remaining notes are on the crystal's structure and ground state.", "r²SCAN can choose the wrong magnetic order, or give one to a crystal that really has none."], "caution": "Some of these results are doubtful; see the notes after them.", "values": {"surface_energy_J_per_m2": 0.29, "ionisation_energy_eV": 6.21, "electron_affinity_eV": 5.49, "ionisation_energy_hse06_eV": 6.9, "electron_affinity_hse06_eV": 5.32, "gap_at_face_eV": 0.72, "tensile_surface_stress_averaged_over_directions_N_per_m": 1.5, "outer_atoms_move_out_from_slab_middle_A": {"F": -0.03}, "moment_within_spheres_of_topmost_atoms_μB": {"Mn": 3.76, "O": 0.35}, "their_moment_within_spheres_in_the_crystal_μB": {"Mn": 3.8, "O": 0.39}}, "structure": {"cell": {"a": 7.455, "b": 4.837, "c": 5.784, "beta": 102.11}, "sites": [["Mn", "4e", 0.182, 0.0148, 0.3897], ["O", "4e", 0.4423, 0.5957, 1.003], ["F", "4e", 0.0845, 0.6601, 0.1789], ["F", "4e", 0.2415, 0.1536, 0.0964]], "relaxed_in": "r²SCAN", "starting_structure": "a calculated one from the Alexandria database", "slab": {"atoms": 96, "thickness_A": 20.9, "surface_cell": {"a": 7.54, "b": 8.42, "gamma": 67.4}}}, "ground_state": {"method": "r²SCAN", "program": "dft", "energy_above_hull_meV_per_atom": 238, "magnetic_order": "antiferromagnetic"}, "notes_on_the_results": {"notes": ["Relaxing forms new Mn–F bonds of 1.95 Å in place of severed ones.", "It moves F atoms by up to 1.4 Å, so the values are of a face that has rearranged, and may no longer end as it was cut.", "In r²SCAN+U (U = 1.7 eV on Mn) the crystal has a gap of 0.22 eV. Here it's relaxed and cut without the U, which our slabs keep only for closed shells, or for magnets with a clear gap. The slab's d or f electrons may still have settled in other orbitals than the crystal's, which isn't checked directly.", "The remaining notes are on the crystal's structure and ground state.", "Without a U, the gap in r²SCAN of a compound with moments on an open d shell can be several times too narrow."]}, "run_times": {"this_property": ["The learned potential PET-OMat, first guess at the structure, which DFT may not use (16 atoms): 12 s on 4 vCPUs (Intel Xeon).", "The learned potential PET-OMat, screening and relaxations of candidate slabs, 3 runs: from 89 s (at most 96 atoms, 1 face) to 8.1 min (at most 96 atoms, 14 faces) on 16 vCPUs (Intel Xeon), summing to 13 min.", "r²SCAN single point, 12 runs (spin-polarised): from 14 s (16 atoms, 150 k-points) to 2.0 min (96 atoms, 16 k-points, cell with vacuum) on 16 vCPUs (AMD EPYC), summing to 8.4 min.", "r²SCAN relaxation in a fixed cell, 6 runs (spin-polarised, cell with vacuum): from 50 s (32 atoms, 20 k-points, 6 steps) to 2.6 min (64 atoms, 9 k-points, 14 steps) on 16 vCPUs (AMD EPYC), summing to 9.9 min.", "r²SCAN single point with band energies, 4 runs (spin-polarised): from 7 s (16 atoms, 80 k-points, bands at 1 k-point) to 3.0 min (96 atoms, 16 k-points, bands at 20 k-points, cell with vacuum) on 16 vCPUs (AMD EPYC), summing to 7.6 min.", "r²SCAN single point with band energies (16 atoms, 36 k-points, bands at 1 k-point, spin-polarised): 13 s on 4 vCPUs (AMD EPYC).", "HSE06 single point with band energies (16 atoms, 36 k-points, bands at 6 k-points, spin-polarised): 42 s on 16 vCPUs (AMD EPYC).", "HSE06 single point, 3 runs (spin-polarised, cell with vacuum): from 94 s (32 atoms, 12 k-points) to 3.6 min (64 atoms, 6 k-points) on 16 vCPUs (AMD EPYC), summing to 7.0 min.", "Together these used 13 vCPU-hours.", "These runs were for 3 cuts of its faces together."]}}